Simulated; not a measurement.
{"formula": "Ba2AgZn4Ga3", "space_group": "P-4m2", "property": "Bader charges", "method": {"name": "r²SCAN, with Bader's analysis of the density", "program": "our DFT code", "known_error": "In our tests on over 100 crystals, our DFT code's and VASP's mean charges of an element differed by 0.01 e in the median, and by about 0.3 e at most, in perchlorates, where our DFT code's match a calculation with all the electrons."}, "notes": ["Sites are numbered by element in the order of the structure's list, and are given only where an element's atoms differ by 0.05 e or more.", "A Bader charge is not an oxidation state: in a salt it's usually smaller, and in an alloy it also counts how the atoms share the space.", "Our own script averages the atoms' charges, and gives any maximum of the density on a bond between two like atoms of a non-metal or metalloid to those atoms.", "Electrons between the atoms, as in an electride, count as an atom's unless the density has a maximum there."], "values": {"mean_charges_e": {"Ba": 1.23, "Ag": -0.43, "Zn": -0.18, "Ga": -0.43}, "charges_of_unlike_sites_e": {"Ga1": -0.31, "Ga2": -0.49}, "mean_basin_volumes_Å3": {"Ba": 26.3, "Ag": 23.1, "Zn": 19.4, "Ga": 22.9}}, "structure": {"cell": {"a": 4.582, "c": 10.577}, "sites": [["Ba", "2g", 0, 0.5, 0.2527], ["Ag", "1a", 0, 0, 0], ["Zn", "1c", 0.5, 0.5, 0.5], ["Zn", "1d", 0, 0, 0.5], ["Zn", "2g", 0, 0.5, 0.8751], ["Ga", "1b", 0.5, 0.5, 0], ["Ga", "2g", 0, 0.5, 0.6257]], "relaxed_in": "r²SCAN", "starting_structure": "a calculated one from the Alexandria database"}, "ground_state": {"method": "r²SCAN", "program": "our DFT code", "energy_above_hull_meV_per_atom": 41, "magnetic_order": "none"}, "run_times": {"this_property": ["Our DFT code, r²SCAN single point with Bader charges (10 atoms, 384 k-points): 45 s on 4 vCPUs (AMD EPYC)."]}}